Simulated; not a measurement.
{"formula": "In5Ga2", "space_group": "P-1", "property": "plasma frequency and Fermi velocity", "method": {"name": "r²SCAN", "program": "The DFT code and BoltzTraP2 26.3.1", "known_error": "In our tests on 28 metals, its plasma frequencies missed the measured ones by 13% in the median and were mostly too high, most of all in the magnets Fe and FeSn, at 1.7 and 2.6 times the measured."}, "notes": ["BoltzTraP2 interpolated the bands from 14078 irreducible k-points. The sums over the Fermi surface are at 300 K, without spin–orbit coupling. The plasma frequency is Drude's, unscreened. All electrons are taken to have one mean free path λ, which isn't calculated. Correlations that make electrons heavier are left out."], "caution": "The crystal's structure or ground state is in some doubt; see the notes after the results.", "values": {"plasma_frequency_eV": 7.08, "rms_fermi_velocity_1e5_m_per_s": 11.1, "resistivity_times_mean_free_path_1e-16_ohm_m2": 11.6, "lowest_plasma_frequency_eV": 6.4, "highest_plasma_frequency_eV": 7.59, "resistivity_times_mean_free_path_along_best_axis_1e-16_ohm_m2": 10.3, "resistivity_times_mean_free_path_along_worst_axis_1e-16_ohm_m2": 13.9}, "structure": {"cell": {"a": 4.151, "b": 5.458, "c": 8.71, "alpha": 94.45, "beta": 103.52, "gamma": 111.6}, "sites": [["In", "1a", 0, 0, 0], ["In", "2i", 0.2814, 0.1762, 0.3765], ["In", "2i", 0.3867, 0.6318, 0.1405], ["Ga", "2i", 0.0113, 0.3912, 0.6277]], "relaxed_in": "r²SCAN", "starting_structure": "a calculated one from the Alexandria database"}, "ground_state": {"method": "r²SCAN", "program": "dft", "energy_above_hull_meV_per_atom": 60, "magnetic_order": "none"}, "notes_on_the_results": {"notes": ["The plasma frequency is 7.59 eV at 25° from [01−1], 7.21 at 3° from a and 6.40 at 5° from [111], with a root mean square of 7.08. On their own k-mesh, these sums have 0.39 states per eV and atom at the Fermi level.", "The resistivity times λ is 10.3 × 10⁻¹⁶ Ω m² at 24° from [01−1], 11.1 at 4° from a and 13.9 at 6° from [111], with a harmonic mean of 11.6.", "The remaining notes are on the crystal's structure and ground state.", "The crystal's relaxation moved far from the starting structure."]}, "run_times": {"this_property": ["r²SCAN single point with band energies, 15 runs (7 atoms, 280 k-points): from 12 s (bands at 320 k-points) to 47 s (bands at 2,497 k-points) on 16 vCPUs (AMD EPYC), summing to 7.0 min.", "BoltzTraP2, band interpolation and Boltzmann transport, 3 runs (7 atoms, 7 bands): from 17 s (626 irreducible k-points) to 22 s (1,684 irreducible k-points) on 4 vCPUs (Intel Xeon), summing to 57 s.", "BoltzTraP2, band interpolation and Boltzmann transport, 2 runs (7 atoms, 7 bands): 53 s (4,994 irreducible k-points) and 10 min (14,078 irreducible k-points) on 32 vCPUs.", "Together these used 7.7 vCPU-hours."]}}